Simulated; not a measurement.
{"formula": "ZnSnF6", "space_group": "R-3", "property": "point defect", "of": {"defect": "Zn on Sn's site"}, "method": {"name": "HSE06 supercell at one k-point, with the atoms held where r²SCAN left them after a search in PBEsol, and corrected for its size", "program": "VASP 6.6.1, with our DFT code for the band gap and the permittivities, and pydefect 0.10.1 for the correction", "known_error": "This sort of defect wasn't checked systematically, but donors' levels deeper than 0.1 eV were 0.3 eV from measured ones on average, and anion vacancies' 0.5 eV; it binds localised holes less deeply than our study in r²SCAN, by up to 2 eV in the widest gaps."}, "notes": ["Charges from +2 to −2 were calculated, in a supercell of 64 atoms whose images lie 10.3 Å apart. There, at one mean-value k-point, away from Γ, VASP relaxed 16 defect structures with PBEsol, and then, with r²SCAN, the best at each charge that the defect held. A relaxation stops, often at its first step in the second functional, once it is predicted to gain under 4 meV more in the first or 8 meV in the second, and that gain is counted. One that runs out of steps may have up to 50 meV left. The size correction (after Kumagai and Oba) uses a static permittivity of 5.7 to 6.4 by axis.", "VASP then ran HSE06 on three of the defect's structures and on the perfect cell, with the atoms held. Those are the states that were stable in r²SCAN or might become so, and the hybrid hasn't tested any other charge. The valence-band top is the perfect cell's highest level, moved by r²SCAN's step from its k-point to the true top, and the gap of 6.4 eV is HSE06's by our DFT code. These values leave out spin–orbit coupling, which hardly changes the ground state's gap.", "Each charge's spin was chosen at a k-point that splits degenerate levels, and in PBEsol unless another came close there, so a higher one may be the true one. Only the nearest neighbours are listed, so longer bonds may be left out.", "The remaining notes are on the crystal's structure and ground state.", "The gap of a halide in r²SCAN is typically 25 to 35% too narrow, by our tests."], "caution": "Some of these results are doubtful; see the notes after them.", "structure": {"cell": {"a": 5.137, "c": 13.936}, "sites": [["Zn", "3a", 0, 0, 0], ["Sn", "3b", 0, 0, 0.5], ["F", "18f", 0.0037, 0.373, 0.2488]], "relaxed_in": "r²SCAN", "starting_structure": "a calculated one from the Materials Project"}, "values": {"host_band_gap_eV": 6.36, "stable_charges": null, "transition_levels": [{"charges": "0/-1", "above_valence_band_eV": null, "below_conduction_band_eV": null}, {"charges": "-1/-2", "above_valence_band_eV": 2.95, "below_conduction_band_eV": 3.4}]}, "ground_state": {"method": "r²SCAN", "program": "our DFT code", "energy_above_hull_meV_per_atom": 0, "magnetic_order": "none"}, "notes_on_the_results": {"notes": ["The study in r²SCAN has these doubts. At a charge of 0 the second hole comes out 2.89 eV less deep than the first, but from plain r²SCAN, which tends to spread such carriers. So that charge may well lie lower, and its energy and levels aren't settled. By this method a hole also traps itself in the perfect crystal, by 1.14 eV, so no more than the rest of its depth binds it to the defect. The hybrid ran only on its structures, so a level beside a charge of 0 isn't settled here either.", "As the Fermi level rises through the gap, the defect's charge seems to go from 0 to −1, then −2. (0/−1) isn't settled, and came out 1.51 eV above the valence-band top and 4.84 eV below the conduction-band bottom. (−1/−2) lies 2.95 eV above the valence-band top and 3.40 eV below the conduction-band bottom. No positive state was found to be stable in the gap.", "Counting from the valence-band top, the study from r²SCAN's energies, in the same gap, has (0/−1) unsettled at 1.55 eV; (−1/−2) at 4.44 eV. That study's energy at a charge of −1 isn't plain r²SCAN's, whose self-interaction tends to spread a carrier. The trapped hole's energy is taken from its orbital, as calculated in the same structure without that carrier. Not all of that study's levels are settled.", "At a charge of −2, it has 6 F at 2.03 Å, where Sn had 6 F at 1.97 Å. At a charge of −1, with one unpaired electron and 93% of the atoms' spin on one Zn and four F, it has 6 F at 1.87 to 2.02 Å, where Sn had 6 F at 1.97 Å. At a charge of 0, with two unpaired electrons and 78% of the atoms' spin on one Zn and six F, it has 6 F at 1.93 Å, where Sn had 6 F at 1.97 Å.", "With self-interaction taken out, the study in r²SCAN traps a hole 4.44 eV from the valence-band top, at a charge of −1. Methods can differ by half an eV or more on such a carrier, even on one structure.", "At a charge of +1, r²SCAN's own state would be stable. It is left out, since this method can't put a further hole's energy on the same footing as the trapped first one's, so the defect may well turn positive.", "HSE06 often makes so wide a gap too narrow, by a few tenths of an eV or, in the widest, by over 2 eV, so levels may lie further from one edge or both than is given, and one just inside the true gap may be missed."]}, "run_times": {"this_property": ["Our DFT code, r²SCAN single point (8 atoms, 98 k-points): 6 s on 4 vCPUs (AMD EPYC).", "Our DFT code, HSE06 single point (8 atoms, 4×4×4 k-mesh): 11 s on 16 vCPUs (AMD EPYC).", "Our DFT code, r²SCAN single point with band energies (8 atoms, 6×6×6 k-mesh, bands at 4 k-points): 7 s on 4 vCPUs (AMD EPYC).", "Our DFT code, r²SCAN DFPT Γ-point phonons, permittivity and Born charges with their ground state (8 atoms, 98 k-points, further k-points of its own for the field's response): 11 s on 16 vCPUs (AMD EPYC).", "pydefect, finite-size charge corrections, 25 runs: 2 to 3 s each on 4 vCPUs, summing to 53 s.", "Its runs, timed or not, include those on the perfect crystal, and the semilocal search for the defect's structures."]}}